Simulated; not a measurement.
{"formula": "MoNiPd", "space_group": "Imm2", "property": "relaxed structure and formation energy", "method": {"name": "r²SCAN", "program": "dft", "known_error": "On alloys and other crystals with few anions or none in our tests, it missed measured formation enthalpies by 0.05 eV per atom and volumes by 1.5% on average. Its competing phases and elements may have used any of our builds. Put on one zero, their energies agreed within 0.13 meV per atom in nine of ten, but about one magnetic run in fifty ended in another state."}, "notes": ["A learned potential took the relaxation's first steps, and DFT finished it. No distortion of lower symmetry was looked for, except any that an order of spins or orbitals brings, so the crystal may be unstable against one.", "The hull is built from a list of measured and predicted phases of these elements, in the same method. Most of those were relaxed by a learned potential and then loosely by DFT, which in a few left the potential's cell as it was.", "In our tests the cohesive energies of 22 transition metals missed by 0.4 eV per atom on average, and a compound carries its elements' errors in proportion.", "The states at the Fermi level are averaged over about 0.1 eV.", "The formation energy is relative to bcc Mo, ferromagnetic fcc Ni and fcc Pd (ferromagnetic in r²SCAN, unlike the real metal; the moments lower that metal by about 10 meV per Pd atom).", "Our list of phases has no other structure of this formula, so none was compared."], "structure": {"cell": {"a": 2.684, "b": 3.753, "c": 8.031}, "sites": [["Mo", "2a", 0, 0, 0], ["Ni", "2a", 0, 0, 0.3442], ["Pd", "2a", 0, 0, 0.6764]], "relaxed_in": "r²SCAN", "before_relaxation": {"source": "a calculated one from the Open Quantum Materials Database", "space_group": "Imm2", "cell": {"a": 2.705, "b": 3.789, "c": 8.097}, "sites": [["Mo", "2a", 0, 0, 0], ["Ni", "2a", 0, 0, 0.3439], ["Pd", "2a", 0, 0, 0.6759]]}}, "values": {"formation_energy_eV_per_atom": -0.016, "energy_above_hull_meV_per_atom": 48, "cohesive_energy_eV_per_atom": 4.81, "band_gap_eV": 0.0, "states_at_fermi_level_per_eV_per_atom": 0.67, "unenhanced_sommerfeld_coefficient_mJ_per_K2_per_mol_of_atoms": 1.57, "density_g_per_cm3": 10.72, "volume_Å3_per_atom": 13.49, "magnetic_order": "none", "dimensions_of_bonding": 3, "is_polar": true, "nearest_neighbours_Å": {"Mo–Pd": 2.6, "Mo–Ni": 2.62}, "neighbours": {"Mo": "5 Pd (1 at 2.60 and 4 at 2.71 Å), 5 Ni (4 at 2.62 and 1 at 2.76 Å) and 2 Mo at 2.68 Å [cuboctahedron]", "Ni": "5 Mo (4 at 2.62 and 1 at 2.76 Å), 5 Pd at 2.67 Å and 2 Ni at 2.68 Å [cuboctahedron]", "Pd": "5 Mo (1 at 2.60 and 4 at 2.71 Å), 5 Ni at 2.67 Å and 2 Pd at 2.68 Å [cuboctahedron]"}, "lowest_mixture_of_other_formulas": [{"formula": "MoPd2", "space_group": "Immm", "share_of_atoms": 0.5, "formation_energy_eV_per_atom": -0.079, "structure_is_from": "the Materials Project"}, {"formula": "MoNi3", "space_group": "Pmmn", "share_of_atoms": 0.444, "formation_energy_eV_per_atom": -0.054, "structure_is_from": "the Materials Project"}, {"formula": "Mo", "share_of_atoms": 0.056}], "energy_above_that_mixture_meV_per_atom": 48}, "notes_on_the_results": {"notes": ["No lower state came from starting with parallel or opposed spins."]}, "run_times": {"relaxation_and_ground_state": ["The learned potential PET-OMat, first guess at the structure, which DFT may not use (3 atoms): 7 s on 4 vCPUs (Intel Xeon).", "r²SCAN single point, 11 runs: from 6 s (3 atoms, 1,024 k-points, light settings) to 32 s (6 atoms, 480 k-points, spin-polarised, light settings) on 4 vCPUs (AMD EPYC), summing to 3.1 min.", "r²SCAN relaxation (3 atoms, 960 k-points, 6 steps): 14 s on 4 vCPUs (AMD EPYC).", "r²SCAN relaxation (3 atoms, 5,184 k-points, 5 steps): 11 s on 16 vCPUs (AMD EPYC).", "r²SCAN single point with band energies (3 atoms, 1,125 k-points, bands at 711 k-points): 18 s on 4 vCPUs (AMD EPYC).", "Together these used 18 vCPU-minutes."]}}